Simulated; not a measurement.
{"formula": "YInSeS", "space_group": "R3m", "property": "relaxed structure and formation energy", "method": {"name": "r²SCAN+rVV10", "program": "dft", "known_error": "On layered crystals in our tests, it missed measured formation enthalpies by 0.08 eV per atom and volumes by 1.9% on average. Its competing phases and elements may have used any of our builds. Put on one zero, their energies agreed within 0.13 meV per atom in nine of ten, but about one magnetic run in fifty ended in another state."}, "notes": ["A learned potential took the relaxation's first steps, and DFT finished it. No distortion of lower symmetry was looked for, except any that an order of spins or orbitals brings, so the crystal may be unstable against one.", "The hull is built from a list of measured and predicted phases of these elements, in the same method. Most of those were relaxed by a learned potential and then loosely by DFT, which in a few left the potential's cell as it was.", "In our tests the cohesive energies of 22 transition metals missed by 0.4 eV per atom on average, and a compound carries its elements' errors in proportion.", "Our list of phases has no other structure of this formula, so none was compared."], "caution": "Some of these results are doubtful; see the notes after them.", "values": {"formation_energy_eV_per_atom": -1.547, "energy_above_hull_meV_per_atom": 86, "cohesive_energy_eV_per_atom": 4.74, "band_gap_eV": 1.09, "gap_is_direct": false, "least_direct_gap_eV": 2.22, "density_g_per_cm3": 4.82, "volume_Å3_per_atom": 27.08, "magnetic_order": "none", "dimensions_of_bonding": 2, "is_polar": true, "nearest_neighbours_Å": {"Y–S": 2.7, "Y–Se": 2.91, "In–Se": 3.1}, "neighbours": {"Y": "3 S at 2.70 Å and 3 Se at 2.91 Å [YS₃Se₃ octahedron, angles 88 to 97°]", "In": "3 Se at 3.10 Å [InSe₃ trigonal pyramid]", "Se": "3 Y at 2.91 Å and 3 In at 3.10 Å", "S": "3 Y at 2.70 Å"}, "shortest_distances_of_other_pairs_Å": {"In–S": 3.44, "Y–In": 3.9}, "lowest_mixture_of_other_formulas": [{"formula": "Y2S3", "space_group": "Pnma", "share_of_atoms": 0.312, "formation_energy_eV_per_atom": -2.427, "structure_is_from": "the Materials Project"}, {"formula": "Y2Se2S", "space_group": "Cmcm", "share_of_atoms": 0.312, "formation_energy_eV_per_atom": -2.275, "structure_is_by_analogy": true}, {"formula": "InSe", "space_group": "R3m", "share_of_atoms": 0.25, "formation_energy_eV_per_atom": -0.654, "structure_is_from": "the Materials Project"}, {"formula": "In", "share_of_atoms": 0.125}], "energy_above_that_mixture_meV_per_atom": 86}, "structure": {"cell": {"a": 4.032, "c": 23.088}, "sites": [["Y", "3a", 0, 0, 0], ["In", "3a", 0, 0, 0.169], ["Se", "3a", 0, 0, 0.591], ["S", "3a", 0, 0, 0.3925]], "relaxed_in": "r²SCAN+rVV10", "before_relaxation": {"source": "a calculated one from the Alexandria database", "space_group": "R3m", "cell": {"a": 4.075, "c": 23.324}, "sites": [["Y", "3a", 0, 0, 0], ["In", "3a", 0, 0, 0.1691], ["Se", "3a", 0, 0, 0.5914], ["S", "3a", 0, 0, 0.3918]]}}, "notes_on_the_results": {"notes": ["Through its 3 Se and 3 S, Y shares edges with 6 Y and 3 In, and corners with 3 In. Through its 3 Se, In shares edges with 3 Y, and corners with 3 Y and 6 In (In–Se–In 81°).", "The strongest bonds, judged by their lengths, form layers, and the shortest contact between those is In–S at 3.44 Å.", "The formation energy is relative to hcp Y (ferromagnetic in r²SCAN+rVV10, unlike the real metal; the moments lower that metal by about 40 meV per Y atom), fcc In, trigonal Se and orthorhombic S₈.", "The Y₂S₃ in the mixture lies 10 meV per atom below a measured form, which is in space group P2_1/m (COD 4030479).", "No moments survive from a start with parallel spins.", "The band gap is indirect, from the zone-boundary point k = (0, 0, 1.5) to the zone-boundary point k = (0, 0.5, 1). The least direct gap lies at the zone-boundary point k = (0, 0.5, 1). Here k is in the reciprocal axes of the conventional cell.", "At its size, the gap in r²SCAN+rVV10 is typically 20 to 40% too narrow, by our tests, and can be under half the real one."]}, "run_times": {"relaxation_and_ground_state": ["The learned potential PET-MAD, first guess at the structure, which DFT may not use (4 atoms): 14 s on 4 vCPUs (AMD EPYC).", "r²SCAN+rVV10 single point (4 atoms, 100 k-points, spin-polarised): 7 s on 4 vCPUs (AMD EPYC).", "r²SCAN+rVV10 relaxation, 2 runs (4 atoms): 9 s (100 k-points, 7 steps) and 11 s (392 k-points, 3 steps) on 4 vCPUs (AMD EPYC).", "r²SCAN+rVV10 single point with band energies, 2 runs (4 atoms, 100 k-points): 6 s (bands at 26 k-points) and 8 s (bands at 68 k-points) on 4 vCPUs (AMD EPYC).", "Together these used 3.7 vCPU-minutes."]}}